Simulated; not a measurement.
{"formula": "Ca2Os2O7", "space_group": "C2", "property": "magnetic ordering temperature, exchange couplings and magnons", "method": {"name": "r²SCAN linear response, with a classical Monte Carlo", "program": "The DFT code and UppASD 6.0.2"}, "notes": ["These values belong to the calculated collinear order, which may well not be the real one, and another order would have others.", "The spins are turned slightly, with all the electrons free to relax, and the energy is mapped on E = −Σ J e·e over pairs of unit vectors, so a positive J favours parallel spins.", "The model leaves out anisotropy, which can hold a collinear order against a small gain.", "The Curie–Weiss temperature is much rougher than an ordering temperature, and can have the wrong sign where couplings compete.", "A coupling's neighbours are the number of such pairs that an atom of its first site has, on average.", "An element's sites are numbered as they come in the structure.", "The values leave out spin–orbit coupling.", "The remaining notes are on the crystal's structure and ground state.", "The crystal's structure is within 0.1 Å of space group Imm2.", "With spin–orbit coupling a gap in r²SCAN is usually too narrow, so it needn't be nearer the real one than the gap without.", "The magnetic orders were compared without spin–orbit coupling, which is strong on Os, and can change which is lowest.", "r²SCAN can choose the wrong magnetic order, or give one to a crystal that really has none."], "caution": "The crystal's structure or ground state is in some doubt; see the notes after the results.", "values": {"neel_temperature_K": null, "mean_field_temperature_K": null, "curie_weiss_temperature_K": -871, "model_keeps_the_order": false, "magnon_bandwidth_meV": null, "mean_spins_with_what_they_induce_μB": {"Os2": 2.55, "Os1": 2.14}, "chief_couplings": [{"pair": "Os1–Os1", "distance_Å": 3.59, "neighbours": 1, "spins": "opposed", "J_meV": -179.3}, {"pair": "Os1–Os1", "distance_Å": 3.59, "neighbours": 1, "spins": "parallel", "J_meV": -14.1}, {"pair": "Os1–Os1", "distance_Å": 7.19, "neighbours": 2, "spins": "opposed", "J_meV": 9.2}, {"pair": "Os2–Os1", "distance_Å": 3.62, "neighbours": 1, "spins": "opposed", "J_meV": -64.8}, {"pair": "Os2–Os1", "distance_Å": 3.62, "neighbours": 1, "spins": "opposed", "J_meV": -47.0}, {"pair": "Os2–Os1", "distance_Å": 3.62, "neighbours": 2, "spins": "half opposed", "J_meV": -20.4}, {"pair": "Os2–Os1", "distance_Å": 6.24, "neighbours": 1, "spins": "parallel", "J_meV": -3.8}, {"pair": "Os2–Os1", "distance_Å": 6.24, "neighbours": 1, "spins": "parallel", "J_meV": -2.6}, {"pair": "Os2–Os1", "distance_Å": 6.24, "neighbours": 2, "spins": "half opposed", "J_meV": -0.6}, {"pair": "Os2–Os2", "distance_Å": 5.09, "neighbours": 1, "spins": "parallel", "J_meV": 5.1}]}, "structure": {"cell": {"a": 12.431, "b": 7.416, "c": 7.187, "beta": 125.29}, "sites": [["Ca", "4c", 0.0008, 0, 0.2507], ["Ca", "4c", 0.2438, 0.7579, 0.7431], ["Os", "4c", 0.0001, 0.5138, 0.7504], ["Os", "4c", 0.2492, 0.7648, 0.2489], ["O", "2a", 0, 0.439, 0], ["O", "2b", 0, 0.6161, 0.5], ["O", "4c", 0.131, 0.7012, 0.9265], ["O", "4c", 0.1311, 0.7059, 0.3407], ["O", "4c", 0.1316, 0.3343, 0.8296], ["O", "4c", 0.1344, 0.3369, 0.4338], ["O", "4c", 0.1516, 0.9955, 0.1505], ["O", "4c", 0.1575, 0.034, 0.6563]], "relaxed_in": "r²SCAN", "starting_structure": "a measured one from the Crystallography Open Database"}, "ground_state": {"method": "r²SCAN", "program": "dft", "energy_above_hull_meV_per_atom": 0, "magnetic_order": "antiferromagnetic"}, "notes_on_the_results": {"notes": ["In this calculation it is an insulator, with a gap of 0.42 eV. That is judged on a k-mesh, between whose points so narrow a gap may close. The moments on O2 (0.18 μB), O8 (0.19 μB), O7 (0.16 μB) and O4 (0.16 μB) count as induced, and not as spins. Induced moments are by Hirshfeld's partitioning.", "All of one atom's couplings add up to: Os2 +116, Os1 +257 meV. In such a sum each counts as positive where it favours this order. The model fades them out between 7 and 14 Å, and each sum is of the faded ones, though the chief couplings are given whole. In the model, parallel spins lie 215 meV per spin above this order, with the structure held.", "Cooled in UppASD, the model ends in a spiral or canted state, 0.98 meV per spin below this order. That gain is 1.0% of the cooled state's energy. In that state the Os2–Os1 pairs at 3.62 Å that are opposed in this order have a mean cosine of −0.84, and the Os2–Os1 pairs at 3.62 Å that are parallel in this order have a mean cosine of +0.26.", "In a classical Monte Carlo (UppASD) the cooled state orders at 108 K, against 843 K in mean field. Since that state isn't the collinear order that was calculated, neither of its temperatures is given as a value.", "The response is on a k-mesh of 64 points, with a smearing of 0.05 eV.", "With the same couplings, quantum spins that all had one S would have mean-field and Curie–Weiss temperatures (S + 1)/S times as large as these classical ones. But the model's moments differ in size, and if the real spins do too, no such factor holds.", "The remaining notes are on the crystal's structure and ground state.", "The crystal's relaxation began in space group Imma with 22 atoms in the primitive cell, and didn't keep that symmetry.", "Against the structure on which the magnetic orders were first compared, the lowest one's relaxation shifts atoms by up to 0.14 Å.", "Without a U, the gap in r²SCAN of a compound with moments on an open d shell can be several times too narrow."]}, "run_times": {"this_property": ["r²SCAN single point (44 atoms, 30 k-points, spin-polarised, light settings): 31 s on 16 vCPUs (AMD EPYC).", "r²SCAN single point with exchange couplings (44 atoms, 64 k-points, spin-polarised): 11 min on 16 vCPUs (Intel Xeon).", "UppASD, classical Heisenberg Monte Carlo temperature scan with the model's ground state (8 spins and 692 couplings per cell, supercells of some thousands of spins): 5.1 min on 2 vCPUs (AMD EPYC).", "Together these used 3.3 vCPU-hours."]}}